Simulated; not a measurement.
{"formula": "FeCo2", "space_group": "P4/mmm", "property": "band gap", "method": {"name": "HSE06, without phonons or spin–orbit coupling", "program": "dft", "known_error": "In our tests HSE06 closed several narrow gaps, of up to 0.3 eV, and an optical one of 0.75 eV. A zero can also be false where the real crystal has a lower symmetry."}, "notes": ["The remaining notes are on the crystal's structure and ground state.", "r²SCAN puts the magnetic metals Cr, Fe and Co too low in energy beside many of their compounds, so one that has been made can seem unstable, most of all where that element is among its competing phases.", "r²SCAN can give a metal moments that are too large, or that the real one lacks, and can choose the wrong order."], "structure": {"cell": {"a": 2.822, "c": 8.485}, "sites": [["Fe", "2g", 0, 0, 0.332], ["Co", "1a", 0, 0, 0], ["Co", "1d", 0.5, 0.5, 0.5], ["Co", "2h", 0.5, 0.5, 0.1662]], "relaxed_in": "r²SCAN", "starting_structure": "a calculated one from the Alexandria database"}, "values": {"band_gap_eV": 0.0}, "ground_state": {"method": "r²SCAN", "program": "dft", "energy_above_hull_meV_per_atom": 11, "band_gap_eV": 0.0, "magnetic_order": "ferromagnetic"}, "notes_on_the_results": {"notes": ["Neither spin has a gap at the Fermi level in HSE06."]}, "run_times": {"this_property": ["HSE06 single point with band energies (6 atoms, 200 k-points, bands at 11 k-points, spin-polarised): 3.5 min on 16 vCPUs (AMD EPYC).", "HSE06 single point (6 atoms, 200 k-points, spin-polarised): 65 s on 16 vCPUs (AMD EPYC).", "Together these used 74 vCPU-minutes."]}}